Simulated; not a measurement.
{"formula": "Sr2CuWO6", "space_group": "C2/m", "property": "magnetic ground state among collinear orders", "method": {"name": "r²SCAN", "program": "dft", "known_error": "On insulators without a U in our tests, it told rightly whether a magnet has a net moment or is an antiferromagnet in 124 of 135, missed measured ordered moments by 0.4 μB on average, and gave an order to 9 of 22 that really have none. Its competing phases and elements may have used any of our builds. Put on one zero, their energies agreed within 0.13 meV per atom in nine of ten, but about one magnetic run in fifty ended in another state."}, "notes": ["The moments are spins alone, and a site's is that within a sphere whose radius is about 0.4 of its atom's shortest bond.", "A label such as O2 counts that element's sites, in the structure's order.", "The values with spin–orbit coupling rest on a further run, with no atom moved and the spins started along c. All the others leave it out."], "caution": "Some of these results are doubtful; see the notes after them.", "values": {"magnetic_order": "antiferromagnetic", "kind_of_order_is_decided_in_this_method": true, "net_moment_μB_per_formula_unit": 0.0, "site_moments_μB": {"Cu": [0.69, -0.69], "O2": [0.05, -0.05]}, "with_spin_orbit": {"sizes_of_spin_moments_μB": {"Cu": 0.68}}, "without_it_on_the_same_k_points": {"sizes_of_spin_moments_μB": {"Cu": 0.69}}, "list_of_orders": [{"order": "the ground state's order (spins opposed in none of the Cu–Cu pairs at 5.43 Å, all at 5.47 Å and half at 5.71 Å)", "energy_meV_per_magnetic_atom": -26}, {"order": "spins opposed in all of the Cu–Cu pairs at 5.43 Å, none at 5.47 Å and half at 5.71 Å", "energy_meV_per_magnetic_atom": -25}, {"order": "spins opposed in all of the Cu–Cu pairs at 5.43 Å, all at 5.47 Å and half at 5.71 Å", "energy_meV_per_magnetic_atom": -0.5}, {"order": "parallel spins", "energy_meV_per_magnetic_atom": 0}]}, "structure": {"cell": {"a": 10.057, "b": 5.43, "c": 5.466, "beta": 122.98}, "sites": [["Sr", "4i", 0.2503, 0, 0.7395], ["Cu", "2a", 0, 0, 0], ["W", "2d", 0, 0.5, 0.5], ["O", "4i", 0.2774, 0, 0.2181], ["O", "8j", 0.0315, 0.2517, 0.2853]], "relaxed_in": "r²SCAN", "starting_structure": "a calculated one from the Alexandria database"}, "ground_state": {"method": "r²SCAN", "program": "dft", "energy_above_hull_meV_per_atom": 27}, "notes_on_the_results": {"notes": ["By their coarse meshes of k-points, the list's energies can be several meV off.", "Spins are parallel out to 5.43 Å, and opposed in all of the Cu–Cu pairs at 5.47 Å and in half at 5.71 Å. The spins form alternating (001) layers, 4.6 Å apart.", "This is the lowest state found from seven collinear starts. The list's distances and energies, per Cu, are from rougher runs with fewer k-points, on the structure relaxed from parallel spins. With the full k-points, and relaxed only where that promised a gain, this state lies 26 meV per Cu below parallel spins. Relaxing this order promised next to no gain, so its structure is the one to which the parallel start relaxed. The list leaves out further states, from +0.6 up.", "Without a U, the gap in r²SCAN of a compound with moments on an open d shell can be several times too narrow."]}}